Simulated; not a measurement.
{"material": "amorphous SiO₂/largely crystalline HfO₂ with an oxide layer of 50% Dy and 50% Li", "family": "dipole layers between amorphous silica and largely crystalline hafnia", "design": {"dopant": "Li", "codopant": "Dy", "share": 50}, "added_cations_1e14_per_cm2": {"Dy": 3.63, "Li": 3.63}, "method": "Learned potentials made this structure. NEP89 quenched the two films, and PET-MAD relaxed them, and then, with every mass set to 25 u, melted the middle of the stack at 5000 K, held it at 3200 K for 4.5 ps, cooled it to 1400 K in 9 ps and then to 100 K, and relaxed it. r²SCAN in our DFT code at 500 eV (PAW, Γ point, dipole correction) then relaxed it for up to 12 steps, towards 0.12 eV/Å. Atoms tagged 0 stayed where the potentials put them, and those tagged 2 moved as one body. The undoped stacks' and crystalline oxides' values were calculated beforehand in our DFT code, with the same PAW files. A threshold shift is the vacuum step of a blank, which is the same stack with a layer of HfO₂, less this stack's. The learned potential is poor for open 4f shells, so it melted Y in place of Dy, and only the DFT relaxation tells the two apart. There Dy is trivalent, with its 4f electrons held in the core, so their levels are left out of the gap.", "check_against_measurements": "This method missed its check: for six elements, differences between mean shifts were 0.32 V off, where 0.25 was allowed and predicting no change gives 0.44. That supports a large change's direction, and not its size. The other quantities are unchecked. Measured with Dy alone, in other stacks: about −0.25 V from a 1 nm cap, of which an unknown share reached the interface (Van Elshocht et al., Journal of Vacuum Science and Technology B 27, 209, 2009). No measured shift was compared for Li.", "limits": "There is no silicon channel, gate metal or fixed charge, and the layer was put at the interface by hand. The potentials have no explicit long-range electrostatics. PET-MAD's energies favour large dipoles more than r²SCAN's do, so it probably exaggerates differences between layers. The slab's free faces can set its gap. The melt's height is fixed by an assumed volume for each oxide, which the added thickness mostly repeats.", "note": "This is one small glass. Its step scatters from glass to glass by 0.6 to 1.2 V, depending on the layer, so only the mean of many is a prediction. A state's shares are as our DFT code divides it among the atoms, and another division would give other shares.", "caution": "Some of these results are doubtful; see the notes after them.", "zero_of_the_shifts": "The blank only adds HfO₂ to HfO₂, which should shift nothing, yet its vacuum step lies 0.26 ± 0.05 V from that of the stack with no layer, for an unknown cause. So the zero of these shifts is unsure by about that much, and those from the blank were mostly more negative than the measured ones.", "threshold_shift_of_all_cells_V": {"mean": -0.614, "standard_error": 0.071, "cells": 128, "mean_from_the_stack_with_no_layer": -0.349}, "r2SCAN": {"vacuum_step_hafnia_less_silica_eV": -0.21, "slab_gap_eV": 3.981, "highest_filled_state_shares": {"Si": 0.04, "O": 0.93, "Hf": 0.01, "Dy": 0.0, "Li": 0.02}, "lowest_empty_state_shares": {"Si": 0.36, "O": 0.62, "Hf": 0.01, "Dy": 0.0, "Li": 0.01}, "threshold_shift_V": -1.318, "largest_force_left_eV_per_angstrom": 0.959, "dopants": {"Dy": {"effective_coordination_number": 5.72, "oxygen_bond_angstrom": 2.274, "share_of_its_oxygens_on_Si": 0.48, "share_of_its_oxygens_on_Hf": 0.67}, "Li": {"effective_coordination_number": 2.66, "oxygen_bond_angstrom": 1.934, "share_of_its_oxygens_on_Si": 0.36, "share_of_its_oxygens_on_Hf": 0.73}}, "Si_O_Si_bridges": 39, "oxygens_on_one_Si": 17, "O_O_bonds": 0}, "structure_from_the_learned_potentials": {"cell_angstrom": [10.5, 10.5, 28.0], "elements": "Si O O O O O O O O O Si O Si O O Si Si Si O O O O Si O O O O O Si O O Si O O O Si Si O O O O O O O O Si O Si O O Si Si Si O Si Si Si Si O O Si O O Si O O O Si O O Si O O O Hf Hf Hf O O Hf Hf O O O O Hf O O O Hf O O Hf O O O Hf O O Hf Hf Hf O Hf O O O O Hf O Hf O O O Hf Hf O O O O Hf O Hf O Hf O O O O Hf O O O O O O O Hf O O O O Hf Hf O Dy O Li Li Dy Li O O Li O O Dy O O Dy", "tags": "1011111110001011000010010010010011111100010010001011111110001100110001112112111111112222111212121212212112212222211121222121221212221121112112221111111111111111", "positions_angstrom": [[8.348, 3.538, 14.91], [1.604, 3.578, 8.529], [8.795, 1.855, 9.469], [8.424, 3.947, 11.251], [8.476, 7.112, 13.366], [8.015, 9.875, 9.917], [7.432, 1.398, 11.603], [4.05, 6.505, 10.673], [9.948, 1.149, 15.239], [5.848, 6.997, 8.892], [1.526, 3.075, 6.996], [8.261, 9.441, 5.264], [7.874, 2.599, 10.601], [1.726, 1.472, 6.93], [6.142, 9.59, 11.884], [10.281, 9.872, 12.203], [8.939, 3.014, 5.911], [4.393, 4.19, 6.938], [9.164, 0.213, 7.388], [5.529, 4.785, 5.879], [4.558, 1.134, 10.527], [5.599, 0.946, 6.093], [9.341, 0.075, 5.77], [0.054, 0.903, 12.707], [7.541, 5.536, 7.449], [2.897, 3.779, 6.332], [6.374, 3.137, 10.024], [0.413, 10.182, 5.508], [8.28, 0.438, 8.708], [0.341, 8.583, 13.149], [4.138, 5.215, 8.17], [7.196, 8.347, 5.897], [1.31, 3.83, 11.249], [2.821, 0.476, 12.461], [2.031, 1.537, 10.09], [0.088, 1.911, 13.969], [3.004, 9.232, 8.573], [8.88, 3.912, 16.424], [1.435, 9.415, 7.748], [3.192, 10.084, 5.86], [8.231, 4.339, 5.207], [1.602, 2.471, 14.153], [5.116, 2.912, 7.633], [6.744, 0.899, 8.423], [8.232, 6.692, 9.768], [7.1, 5.345, 5.889], [7.702, 2.66, 6.934], [7.386, 6.855, 8.393], [2.946, 9.598, 10.134], [7.171, 6.848, 5.209], [2.029, 3.16, 10.042], [4.326, 6.56, 9.082], [4.904, 2.592, 10.045], [7.518, 4.812, 14.362], [3.004, 0.528, 10.9], [7.53, 10.273, 11.439], [5.369, 9.287, 13.305], [1.708, 10.411, 6.492], [7.702, 8.119, 7.426], [9.097, 1.572, 5.119], [4.268, 6.652, 12.314], [3.025, 5.898, 12.989], [4.488, 10.1, 8.089], [6.295, 1.896, 7.231], [0.234, 9.502, 10.763], [9.711, 3.342, 13.892], [5.653, 8.899, 5.914], [4.717, 10.113, 6.48], [10.487, 3.394, 6.422], [5.824, 6.293, 12.703], [9.846, 7.666, 14.116], [3.306, 7.654, 8.426], [4.739, 5.83, 22.881], [3.516, 2.616, 18.569], [5.2, 6.068, 17.43], [6.178, 9.333, 21.354], [3.035, 0.91, 14.477], [8.822, 5.583, 18.6], [4.335, 7.84, 17.968], [7.703, 0.638, 18.734], [7.88, 7.443, 18.658], [7.443, 2.214, 14.875], [6.306, 2.218, 19.215], [6.351, 5.852, 19.196], [2.298, 5.832, 22.83], [0.928, 2.332, 21.349], [9.99, 9.332, 22.881], [5.063, 0.583, 21.063], [1.136, 5.924, 19.214], [5.036, 2.001, 17.394], [1.468, 7.662, 16.979], [10.312, 7.582, 21.066], [2.502, 7.486, 18.675], [5.064, 7.581, 21.067], [5.996, 3.98, 17.265], [10.314, 4.083, 21.065], [8.487, 5.913, 11.591], [2.298, 2.332, 22.822], [8.64, 9.786, 12.516], [8.844, 4.08, 22.458], [6.181, 2.332, 21.359], [7.55, 4.03, 18.634], [9.99, 5.831, 22.881], [0.374, 9.401, 16.765], [4.132, 0.248, 17.962], [5.064, 4.081, 21.067], [2.339, 0.58, 20.867], [4.148, 8.237, 12.894], [0.929, 5.833, 21.355], [2.298, 9.336, 22.827], [3.591, 4.079, 22.455], [7.549, 2.334, 22.837], [7.592, 4.077, 20.874], [6.84, 9.265, 19.143], [2.172, 4.102, 18.755], [6.66, 6.631, 14.614], [7.591, 0.587, 20.874], [8.767, 2.428, 18.772], [7.59, 7.582, 20.873], [4.739, 9.331, 22.878], [3.592, 0.58, 22.452], [1.292, 0.668, 17.216], [6.178, 5.83, 21.357], [4.167, 2.21, 15.63], [3.593, 7.58, 22.456], [7.548, 9.335, 22.827], [9.576, 8.042, 17.911], [2.341, 4.083, 20.868], [1.537, 9.327, 19.116], [8.843, 7.581, 22.457], [9.992, 2.33, 22.878], [10.312, 0.581, 21.063], [6.442, 8.679, 14.385], [9.476, 8.755, 15.293], [4.739, 2.329, 22.881], [1.071, 2.334, 19.266], [5.053, 5.856, 15.446], [2.447, 0.733, 18.794], [7.549, 5.833, 22.829], [9.142, 0.099, 17.409], [6.998, 7.077, 16.81], [2.341, 7.581, 20.872], [0.928, 9.332, 21.353], [8.844, 0.581, 22.457], [10.352, 6.114, 11.736], [10.382, 5.967, 17.065], [3.478, 5.524, 18.289], [2.269, 8.537, 13.851], [5.477, 3.829, 15.196], [10.301, 2.273, 17.264], [5.337, 9.391, 17.837], [6.571, 0.618, 17.055], [4.847, 0.081, 14.071], [0.562, 7.71, 10.871], [1.96, 9.912, 15.137], [0.121, 6.368, 14.712], [7.89, 0.114, 15.344], [1.057, 4.11, 17.131], [3.677, 3.566, 10.135], [1.146, 4.85, 13.099]]}, "structure_after_r2SCAN": {"cell_angstrom": [10.5, 10.5, 28.0], "elements": "Si O O O O O O O O O Si O Si O O Si Si Si O O O O Si O O O O O Si O O Si O O O Si Si O O O O O O O O Si O Si O O Si Si Si O Si Si Si Si O O Si O O Si O O O Si O O Si O O O Hf Hf Hf O O Hf Hf O O O O Hf O O O Hf O O Hf O O O Hf O O Hf Hf Hf O Hf O O O O Hf O Hf O O O Hf Hf O O O O Hf O Hf O Hf O O O O Hf O O O O O O O Hf O O O O Hf Hf O Dy O Li Li Dy Li O O Li O O Dy O O Dy", "tags": "1011111110001011000010010010010011111100010010001011111110001100110001112112111111112222111212121212212112212222211121222121221212221121112112221111111111111111", "positions_angstrom": [[8.727, 3.628, 14.405], [1.604, 3.578, 8.529], [8.833, 1.822, 9.43], [8.527, 3.897, 11.117], [8.73, 7.356, 13.07], [7.912, 9.833, 9.84], [7.337, 1.417, 11.473], [4.066, 6.498, 10.627], [10.317, 1.17, 14.72], [5.848, 6.997, 8.892], [1.526, 3.075, 6.996], [8.261, 9.441, 5.264], [7.887, 2.603, 10.51], [1.726, 1.472, 6.93], [6.147, 9.594, 11.828], [10.329, 9.971, 11.749], [8.939, 3.014, 5.911], [4.393, 4.19, 6.938], [9.164, 0.213, 7.388], [5.529, 4.785, 5.879], [4.653, 1.133, 10.448], [5.599, 0.946, 6.093], [9.341, 0.075, 5.77], [0.248, 0.997, 12.157], [7.541, 5.536, 7.449], [2.897, 3.779, 6.332], [6.418, 3.184, 9.907], [0.413, 10.182, 5.508], [8.28, 0.438, 8.708], [0.522, 8.736, 12.641], [4.138, 5.215, 8.17], [7.196, 8.347, 5.897], [1.348, 3.723, 11.201], [2.967, 0.233, 12.393], [2.151, 1.473, 10.027], [0.438, 1.955, 13.448], [3.008, 9.21, 8.546], [9.256, 3.973, 15.934], [1.435, 9.415, 7.748], [3.192, 10.084, 5.86], [8.231, 4.339, 5.207], [1.96, 2.389, 13.763], [5.116, 2.912, 7.633], [6.744, 0.899, 8.423], [8.312, 6.709, 9.714], [7.1, 5.345, 5.889], [7.702, 2.66, 6.934], [7.386, 6.855, 8.393], [2.98, 9.543, 10.11], [7.171, 6.848, 5.209], [2.089, 3.095, 9.996], [4.331, 6.566, 9.052], [4.963, 2.596, 9.943], [8.116, 4.972, 13.718], [3.144, 0.482, 10.844], [7.487, 10.302, 11.337], [5.457, 9.195, 13.259], [1.708, 10.411, 6.492], [7.702, 8.119, 7.426], [9.097, 1.572, 5.119], [4.586, 6.497, 12.201], [3.579, 5.444, 12.888], [4.488, 10.1, 8.089], [6.295, 1.896, 7.231], [-0.008, 9.554, 10.262], [10.153, 3.425, 13.492], [5.653, 8.899, 5.914], [4.717, 10.113, 6.48], [10.487, 3.394, 6.422], [6.218, 6.303, 12.339], [10.163, 7.824, 13.729], [3.317, 7.642, 8.357], [5.302, 5.796, 22.322], [4.097, 2.612, 18.054], [5.698, 6.032, 17.006], [6.741, 9.299, 20.796], [3.178, 0.86, 14.496], [9.357, 5.573, 18.151], [4.879, 7.827, 17.483], [8.304, 0.636, 18.209], [8.417, 7.423, 18.182], [7.868, 2.287, 14.292], [6.873, 2.205, 18.67], [6.896, 5.837, 18.686], [2.861, 5.798, 22.271], [1.491, 2.298, 20.79], [10.553, 9.297, 22.322], [5.626, 0.548, 20.504], [1.658, 5.861, 18.679], [5.625, 2.053, 16.836], [1.972, 7.55, 16.509], [10.875, 7.548, 20.508], [3.036, 7.434, 18.133], [5.628, 7.547, 20.509], [6.484, 3.993, 16.774], [10.877, 4.048, 20.506], [8.561, 5.837, 11.568], [2.861, 2.298, 22.264], [8.736, 9.978, 12.35], [9.407, 4.046, 21.899], [6.744, 2.297, 20.8], [8.103, 4.013, 18.068], [10.553, 5.797, 22.322], [0.919, 9.359, 16.345], [4.731, 0.261, 17.386], [5.627, 4.046, 20.508], [2.902, 0.545, 20.308], [4.344, 8.041, 12.839], [1.492, 5.798, 20.796], [2.861, 9.301, 22.269], [4.154, 4.045, 21.896], [8.112, 2.3, 22.278], [8.155, 4.043, 20.315], [7.388, 9.253, 18.573], [2.686, 4.048, 18.2], [7.099, 6.717, 14.326], [8.154, 0.553, 20.315], [9.325, 2.451, 18.213], [8.153, 7.547, 20.314], [5.302, 9.297, 22.32], [4.155, 0.546, 21.894], [2.076, 0.847, 16.459], [6.741, 5.796, 20.798], [4.468, 2.321, 15.238], [4.156, 7.546, 21.898], [8.111, 9.301, 22.269], [10.086, 7.995, 17.416], [2.904, 4.049, 20.31], [2.081, 9.364, 18.452], [9.406, 7.547, 21.898], [10.555, 2.296, 22.319], [10.875, 0.547, 20.504], [6.682, 8.696, 14.21], [9.836, 8.887, 14.921], [5.302, 2.295, 22.322], [1.61, 2.281, 18.683], [5.463, 5.88, 15.024], [3.053, 0.751, 18.208], [8.112, 5.798, 22.271], [9.914, 0.146, 17.112], [7.547, 6.984, 16.33], [2.904, 7.547, 20.314], [1.492, 9.298, 20.794], [9.407, 0.547, 21.899], [10.456, 6.092, 11.539], [10.886, 5.957, 16.613], [3.981, 5.496, 17.788], [2.467, 9.088, 12.928], [4.879, 4.085, 14.552], [10.83, 2.274, 16.679], [5.899, 9.376, 17.193], [7.203, 0.674, 16.512], [4.899, -0.067, 14.069], [-0.005, 7.665, 10.221], [2.119, 9.661, 14.739], [0.427, 6.522, 14.32], [8.322, 0.163, 14.721], [1.587, 4.102, 16.552], [3.718, 3.535, 10.061], [1.413, 4.995, 12.869]]}, "notes_on_the_results": {"known_limit": "Where our DFT code holds a lanthanide's 4f shell in the core, it uses pslibrary's PAW files with an added f projector. That projector was set by agreement with VASP, so a repeat in VASP isn't wholly independent. "}, "run_times": ["melt and quench of 2 cells with the learned potential PET-MAD, 64 runs (160 atoms): 2,082 to 7,195 s each on 4 vCPUs (AMD EPYC, Intel Xeon).", "r²SCAN relaxation in our DFT code, 128 runs (160 atoms): 103 to 866 s each on 16 vCPUs (AMD EPYC, Intel Xeon).", "HSE06 single point in our DFT code, 4 runs (160 atoms): 633 to 886 s each on 16 vCPUs (AMD EPYC, Intel Xeon)."]}